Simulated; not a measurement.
{"formula": "Ba6AuN", "space_group": "P-31m", "property": "magnetic ground state among collinear orders", "method": {"name": "r²SCAN+rVV10", "program": "dft", "known_error": "On metals with no moment on V to Ni or in an f shell in our tests, it told rightly whether a magnet has a net moment or is an antiferromagnet in 4 of 7, gave moments to 7 of 18 that have no magnetic order, and made weak magnets' moments several times too large. Its competing phases and elements may have used any of our builds. Put on one zero, their energies agreed within 0.13 meV per atom in nine of ten, but about one magnetic run in fifty ended in another state."}, "notes": ["The moments are spins alone, and a site's is that within a sphere whose radius is about 0.4 of its atom's shortest bond.", "The values with spin–orbit coupling rest on a further run, with no atom moved and the spins started along c. All the others leave it out.", "The polarisation is averaged over about 0.1 eV.", "r²SCAN+rVV10 can give a metal moments that are too large, or that the real one lacks, and can choose the wrong order."], "caution": "Some of these results are doubtful; see the notes after them.", "structure": {"cell": {"a": 7.754, "c": 7.679}, "sites": [["Ba", "6k", 0.2921, 0, 0.2881], ["Au", "1a", 0, 0, 0], ["N", "1b", 0, 0, 0.5]], "relaxed_in": "r²SCAN+rVV10", "starting_structure": "a calculated one from the Alexandria database"}, "values": {"magnetic_order": "ferromagnetic", "kind_of_order_is_decided_in_this_method": false, "net_moment_μB_per_formula_unit": 1.57, "magnetisation_T": 0.046, "site_moments_μB": {"Ba": 0.04, "Au": 0.06, "N": 0.03}, "spin_polarisation_at_fermi_level_percent": 26, "with_spin_orbit": {"net_spin_moment_μB_per_formula_unit": 1.66}, "without_it_on_the_same_k_points": {"net_spin_moment_μB_per_formula_unit": 1.78}, "list_of_orders": [{"order": "parallel spins", "energy_meV_per_magnetic_atom": 0}, {"order": "no moments", "energy_meV_per_magnetic_atom": 126}]}, "ground_state": {"method": "r²SCAN+rVV10", "program": "dft", "energy_above_hull_meV_per_atom": 81}, "notes_on_the_results": {"notes": ["A rougher run with slight opposed spins ended close enough in energy to parallel spins that those may not be the lowest, so the kind of order isn't decided.", "By their coarse meshes of k-points, the list's energies can be several meV off.", "In a separate calculation of its elastic constants at 0 K, a strain lowered the structure's energy, so it came out mechanically unstable. These values are for it undistorted.", "This is the lowest state found from five collinear starts. The list's distances and energies, per Au, are from rougher runs with fewer k-points, on the structure relaxed from parallel spins. With the two compared states relaxed and with the full k-points, the best other state lies 128 meV per Au higher. Most of the moment lies outside the spheres of the atoms that count as magnetic, so these energies aren't couplings between those atoms' spins. One rougher run, whose opposed spins are slight within the atomic spheres, ended 21 meV per Au above parallel spins, and isn't counted among the other states. So parallel spins may lead by less or not at all."]}}